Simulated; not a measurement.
{"formula": "Ba2BiFeS5", "space_group": "Pnma", "property": "sound speeds, the Debye temperature, and rough estimates of the thermal conductivity", "method": {"name": "Christoffel's equation for sound, starting from the crystal as relaxed in revPBE+D3", "program": "dft", "run_in": "revPBE+D3", "by_quantity": ["Debye temperature, longitudinal speed of sound, transverse speed of sound: revPBE+D3, from the elastic constants"], "in_general": "The elastic constants, from strained cells in the ground state's own method, give the speeds and the Debye temperature. Cahill's model gives the conductivity of a glass, and Slack's formula a rough one for the crystal, with no scattering calculated and the anharmonicity guessed from Poisson's ratio. In our test on 51 measured crystals, with r²SCAN's elastic constants, Slack's was typically off by a factor of 2.6, either way. The ground state's own program gives the stresses. Our own scripts fit the elastic constants to them, and apply the published formulas."}, "structure": {"cell": {"a": 11.945, "b": 8.918, "c": 8.51}, "sites": [["Ba", "8d", 0.1784, 0.0129, 0.1102], ["Bi", "4c", 0.4896, 0.25, 0.9482], ["Fe", "4c", 0.4054, 0.25, 0.3303], ["S", "4c", 0.005, 0.25, 0.952], ["S", "4c", 0.2219, 0.25, 0.3846], ["S", "4c", 0.2825, 0.25, 0.8634], ["S", "8d", 0.0536, 0.5474, 0.683]], "relaxed_in": "revPBE+D3", "starting_structure": "a measured one from the Crystallography Open Database"}, "values": {"longitudinal_sound_speed_of_a_polycrystal_in_km/s": 3.5, "shear_sound_speed_of_a_polycrystal_in_km/s": 2.02, "Debye_mean_of_the_sound_speeds_in_km/s": 2.2, "highest_sound_speed_in_any_direction_in_km/s": 4.2, "lowest_sound_speed_in_any_direction_in_km/s": 1.35, "acoustic_impedance_of_a_polycrystal_in_MRayl": 18.0, "Debye_temperature_from_the_elastic_constants_in_K": 223, "least_lattice_thermal_conductivity_at_300_K_by_Cahill's_model_in_W/(m_K)": 0.47, "lattice_thermal_conductivity_at_300_K_by_Slack's_formula_in_W/(m_K)": 1.1}, "notes_on_the_results": {"notes": ["Sound, from the elastic constants by the DFT code's revPBE+D3: in a polycrystal 3.50 km/s lengthwise and 2.02 in shear, from a bulk modulus of 35.1 GPa, a shear modulus of 20.9 GPa and a density of 5.13 g/cm³. Its acoustic impedance is 18.0 MRayl.", "The three waves' speeds in km/s are 3.77, 2.02 and 1.90 along a; 3.97, 2.71 and 2.02 along b; 2.81, 2.71 and 1.90 along c. Over all directions they range from 1.35 to 4.20.", "Debye temperature: 223 K, from a mean speed of 2.20 km/s, which is over the single crystal's directions and weights the slowest waves most.", "Cahill's model gives 0.47 W/(m K) at 300 K for the conductivity that its lattice would have as a glass, which is roughly the least that it could have.", "Slack's formula gives 1.1 W/(m K) at 300 K, for 36 atoms in the primitive cell and a Grüneisen parameter of 1.51, which is only guessed from Poisson's ratio, 0.25. No scattering of phonons was calculated."]}, "run_times": {"this_calculation": ["revPBE+D3 relaxation in a fixed cell for the elastic constants, 9 runs (72 atoms, 32 k-points, spin-polarised): from 2.9 min (4 steps) to 5.8 min (5 steps) on 16 vCPUs, summing to 38 min."]}}